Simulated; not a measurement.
{"formula": "Ac2HgPuO8", "space_group": "P2/m", "property": "band gap", "method": {"name": "HSE06, without phonons or spin–orbit coupling", "program": "dft", "known_error": "In our three tests on gaps that end in an empty f level, HSE06 without spin–orbit coupling lay 0 to 1.1 eV above the measured optical gap."}, "notes": ["Whether the gap is direct is judged in the zone of the magnetic cell, which is twice as large as the crystal's primitive cell and folds its bands.", "Spin–orbit coupling, which is left out, splits a partly filled f shell, and may change this gap markedly.", "The remaining notes are on the crystal's structure and ground state.", "A partly filled 5f shell has several states in r²SCAN, and a calculation can end in one that is up to 0.1 eV per atom above the lowest, with another gap and another ranking of the magnetic orders.", "r²SCAN puts the filled 5f levels of plutonium too high and the empty ones too low, so the real gap may be much wider than r²SCAN's, as it was by 1.5 to 2 eV in our tests of three dioxides.", "r²SCAN can choose the wrong magnetic order, or give one to a crystal that really has none."], "caution": "Some of these results are doubtful; see the notes after them.", "structure": {"cell": {"a": 4.436, "b": 8.219, "c": 5.46, "beta": 97.47}, "sites": [["Hg", "1a", 0, 0, 0], ["Ac", "2l", 0.5, 0.2496, 0.5], ["Pu", "1b", 0, 0.5, 0], ["O", "2m", 0.3286, 0, 0.2805], ["O", "2n", 0.397, 0.5, 0.2131], ["O", "4o", 0.0745, 0.3221, 0.773]], "relaxed_in": "r²SCAN", "starting_structure": "a calculated one from the Alexandria database"}, "values": {"band_gap_eV": 1.76, "gap_type": "direct", "least_direct_gap_eV": 1.76, "band_gap_with_spin_orbit_eV": null}, "ground_state": {"method": "r²SCAN", "program": "dft", "energy_above_hull_meV_per_atom": 92, "band_gap_eV": 0.35, "band_gap_with_spin_orbit_eV": 0.3, "magnetic_order": "antiferromagnetic"}, "notes_on_the_results": {"notes": ["HSE06 loses the moments that r²SCAN has, so its result is for a state without any.", "HSE06 with spin–orbit coupling isn't set up here for magnets. The change that the coupling makes in r²SCAN would leave a gap of 1.72 eV, but what it does to this partly filled shell there needn't hold in HSE06.", "The remaining notes are on the crystal's structure and ground state.", "The ground state's moments on plutonium are the spins alone, without the orbital moments that spin–orbit coupling brings. The real moments on plutonium, and their order, may be quite different, or they may vanish."]}, "run_times": {"this_property": ["HSE06 single point with band energies (24 atoms, 12 k-points, bands at 2 k-points, spin-polarised): 4.6 min on 32 vCPUs (Intel Xeon).", "PBEsol+U single point (24 atoms, 8 k-points, spin-polarised): 32 s on 4 vCPUs (Intel Xeon).", "HSE06 single point (24 atoms, 12 k-points, spin-polarised): 4.5 min on 32 vCPUs (Intel Xeon).", "Together these used 4.9 vCPU-hours."]}}